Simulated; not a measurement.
{"title": "On bare rutile SnO₂(110), Hacac hands one acac to one Sn atom, while the rest of it bonds to an O atom", "sort": "barrier of a ligand's transfer to an oxide", "process": "A model of a step in thermal atomic layer etching. Materials and reagents are varied systematically, so this pair needn't be a known or workable etch.", "equation": "O* + Hacac → O–H* + acac*", "notation": "A star marks what is bound to the surface. Each gas is the one written molecule, though some would condense or form dimers, as those of Al and Ga do strongly. acac is acetylacetonate.", "surface": "bare rutile SnO₂(110). The reacting atom is one of the top Sn atoms, chosen for its low coordination. It starts with 5 O as neighbours. Only paths that hand the ligand to that atom were searched.", "series": [{"series": "On oxides, Hacac hands one acac to a metal atom, while the rest of it bonds to an O atom", "what_changes": "the surface", "here": "bare rutile SnO₂(110)"}, {"series": "On the (110) face of a rutile dioxide, Hacac hands one acac to a metal atom, while the rest of it bonds to an O atom", "what_changes": "the compound", "here": "SnO₂"}, {"series": "On bare rutile SnO₂(110), HL hands one L to one Sn atom, while the rest of it bonds to an O atom", "what_changes": "the ligand L", "here": "acac"}], "method": {"slab": "The slab was cut from the bulk crystal, with 4 trilayers, of which the lowest 2 are held. Its back is bare and relaxed. For this record DFT relaxed all but the 72 held atoms of the slab's 144 (Sn₄₈O₉₆), in a periodic cell of 11.71 by 11.71 Å at 70° (1.29 nm²) that is 30 Å high.", "dft": "Plane-wave PAW DFT, with a cutoff of 540 eV (around which the plane waves fade out), the Γ point alone, Gaussian smearing of 0.02 eV and a dipole correction. Each gas is one molecule in a box, at the same cutoff. Structures were converged on r²SCAN+rVV10's own forces, to 0.03 eV/Å unless a doubt says otherwise, by our optimiser, in which a learned potential only chooses the next point. Each energy is then a single point with a search for lower electronic states, magnetic ones included. The values in HSE06-D3(BJ), rev-vdW-DF2, RPBE and ωB97M-V are such single points on r²SCAN+rVV10's structures, and not those methods' own minima or saddles. RPBE has no dispersion term, so can put a state that dispersion binds, as it does a large adsorbed molecule, far too high.", "search": "Paths were searched with the potential PET-MAD (PET-MAD-S 1.6, learned from r²SCAN without spin), with D3(BJ) added. From 16 choices of reacting atoms it relaxed 223 poses with the bonds half made, tried to climb from 33 of them to saddles, and drove the bonds from 20 other starts, and found 19 paths, repeats included. The choices were of these sorts: H goes to a bridging O that isn't bonded to that Sn atom; H goes to a bridging O of the same Sn atom. One of the lowest paths was then tried in DFT. A lower path, or another reaction altogether, may exist. Any barrier between the gas and the path's start wasn't searched for in DFT."}, "known_errors": ["This sort of step hasn't been checked against measurements on surfaces.", "A search with twice the effort and another seed led DFT to a highest saddle or a product over 0.1 eV lower in 8 of 28 repeated cases (by up to 1.19 eV), and to another sort of outcome in 3. On bare oxides alone, it found a lower one in 4 of 7. A finer k-mesh changed 14 cases' energies by 0.003 eV on average (0.4% of their mean size), and by at most 0.01.", "Molecules and crystals passed our check of the changes between like cases, against measured or tabulated enthalpies, which include the vibrations that these energies lack. r²SCAN+rVV10's mean errors, with their shares of the enthalpies' mean size, were 0.17 eV (5%) for 19 sublimations of halides, 0.10 eV (9%) for 13 gaseous dimers and adducts, 0.31 eV (33%) for 9 gas reactions that each exchange two to four F for Cl (half of it from InF₃ alone) and 0.33 eV (35%) for 4 reactions that form gaseous acetylacetonates. In the first two groups its values mostly lie above the enthalpies. On r²SCAN+rVV10's structures the four shares were 4, 8, 50 and 52% in HSE06-D3(BJ); 11, 10, 39 and 46% in rev-vdW-DF2; 43, 42, 41 and 53% in RPBE; 4, 5, 35 and 24% in ωB97M-V.", "Energies are electronic ones, extrapolated to no smearing, with no zero-point, thermal or entropy terms and no spin–orbit coupling. They hold for this slab and coverage, and the slab's size wasn't varied for this case."], "doubts": ["Binding on this face changes with the number of layers. On the bare slab, split water is bound about 0.1 eV (6%) more weakly than with five or six.", "Some of these results are doubtful; see the notes after them."], "reacting_bonds": {"site_and_mechanism": "H goes to a bridging O that isn't bonded to that Sn atom", "bonds_to_form": ["O146–Sn116", "H145–O139"], "bonds_to_break": ["H145–O152"]}, "outcome": "No barrier was found along this path. DFT followed it downhill to the reacted state. It starts 0.02 eV above the reactants apart, with the gas's nearest atom 2.5 Å from one of the surface's. The gas can also stay whole, as the adsorbed complex, and the barrier from that is unknown.", "values": [{"quantity": "barrier from the path's start to its end", "definition": "No saddle was found, in r²SCAN+rVV10. The other methods didn't test that.", "eV": {"r²SCAN+rVV10": 0.0}}, {"quantity": "adsorption energy", "definition": "The energy of the adsorbed complex less that of the reactants apart. It's negative where the gas binds, before it reacts. Only places near the reacting sites were searched.", "eV": {"r²SCAN+rVV10": -2.22, "HSE06-D3(BJ)": -2.09, "rev-vdW-DF2": -1.74, "RPBE": -0.22, "ωB97M-V": -2.36}, "agreement": "The slab's 4 methods with dispersion agree on the sign, and span 0.62 eV, or 28% of r²SCAN+rVV10's value. RPBE, without dispersion, has the same sign as r²SCAN+rVV10."}, {"quantity": "reaction energy", "definition": "The energy of the path's end less that of the reactants apart. It's negative where the step releases energy. The product is the minimum in which this path ends, and may not be the lowest.", "eV": {"r²SCAN+rVV10": -3.22, "HSE06-D3(BJ)": -3.16, "rev-vdW-DF2": -2.56, "RPBE": -1.08, "ωB97M-V": -3.46}, "agreement": "The slab's 4 methods with dispersion agree on the sign, and span 0.90 eV, or 28% of r²SCAN+rVV10's value. RPBE, without dispersion, has the same sign as r²SCAN+rVV10."}], "states": {"about": "All of these are r²SCAN+rVV10's, unless a key names another method. An atom's number is its place in the cell, and a bonded neighbour is any atom within about 1.3 times the sum of the covalent radii, which at a saddle can be a mere contact. Energies count from the surface before the step, with any arriving gas far away. Stiff vibrations are the harmonic ones above 1300 cm⁻¹, of the atoms around the reacting bonds alone. A slab's gap and edges are those of the whole thin slab at its k-points, surface states and underside included, so they aren't the material's own. Where a molecule has no bound empty level, its LUMO is a state of its box. The dipole is the whole cell's, and is positive where its positive end is on top.", "in_order": [{"state": "the surface before the step", "is": "a minimum", "bonded_neighbours_Å": {"Sn116": "O104 1.98, O127 2.05, O128 2.05, O134 2.05, O133 2.05", "O139": "Sn126 1.98, Sn121 1.98"}, "bader_charges_e": {"Sn116": 2.53, "O139": -1.22}, "gap_eV": {"r²SCAN+rVV10": 1.44, "HSE06-D3(BJ)": 2.43}, "band_edges_from_the_vacuum_eV": {"r²SCAN+rVV10": {"highest_filled": -7.84, "lowest_empty": -6.4}, "HSE06-D3(BJ)": {"highest_filled": -8.65, "lowest_empty": -6.22}}, "dipole_e_Å": -0.02}, {"state": "the arriving gas", "is": "a molecule of C₅H₈O₂", "lengths_Å": {"H145–O152": 1.03}, "stiff_vibrations_per_cm": [1336, 1555, 1634, 2607], "bonded_neighbours_Å": {"H145": "O152 1.03", "O146": "C147 1.25", "O152": "H145 1.03, C150 1.31"}, "bader_charges_e": {"H145": 0.64, "O146": -1.2, "O152": -1.2}, "homo_lumo_gap_eV": {"r²SCAN+rVV10": 4.08, "HSE06-D3(BJ)": 4.96}}, {"state": "the adsorbed complex", "is": "a minimum off the path, the lowest that was found with the gas whole, which may lie at another site", "energy_eV": -2.22, "lengths_Å": {"H145–O152": 1.01, "O146–Sn116": 2.2, "O152–Sn115": 2.41}, "stiff_vibrations_per_cm": [1450, 1540, 2892], "bonded_neighbours_Å": {"Sn115": "O103 2.01, O133 2.04, O127 2.04, O132 2.05, O138 2.06, O152 2.41", "Sn116": "O104 2.04, O133 2.06, O128 2.06, O127 2.06, O134 2.06, O146 2.20", "H145": "O152 1.01", "O146": "C147 1.29, Sn116 2.20", "O152": "H145 1.01, C150 1.35, Sn115 2.41"}, "bader_charges_e": {"Sn115": 2.58, "Sn116": 2.61, "H145": 0.65, "O146": -1.25, "O152": -1.21, "sum over the atoms from the gas": 0.1}, "gap_eV": {"r²SCAN+rVV10": 1.5, "HSE06-D3(BJ)": 2.49}, "dipole_e_Å": 1.0, "other_bonds_since_the_reactants": "Sn115–O152 formed"}, {"state": "the path's start", "is": "no minimum, but the point from which DFT's free relaxation began, as the potential's search placed it", "energy_eV": 0.02, "lengths_Å": {"O146–Sn116": 3.7, "H145–O139": 2.54, "H145–O152": 0.97}}, {"state": "the path's end", "is": "a minimum", "energy_eV": -3.22, "lengths_Å": {"O146–Sn116": 2.06, "H145–O139": 0.97, "H145–O152": 2.33}, "stiff_vibrations_per_cm": [1337, 1505, 3709], "bonded_neighbours_Å": {"Sn116": "O127 2.05, O146 2.06, O133 2.06, O104 2.07, O134 2.07, O128 2.09", "O139": "H145 0.97, Sn126 2.12, Sn121 2.13", "H145": "O139 0.97", "O146": "C147 1.28, Sn116 2.06", "O152": "C150 1.30, Sn115 2.08"}, "bader_charges_e": {"Sn116": 2.63, "O139": -1.25, "H145": 0.62, "O146": -1.27, "O152": -1.28, "sum over the atoms from the gas": -0.03}, "gap_eV": {"r²SCAN+rVV10": 1.21, "HSE06-D3(BJ)": 1.9}, "dipole_e_Å": 0.78, "other_bonds_since_the_reactants": "Sn115–O152 formed"}]}, "structures": {"about": "Positions in Å of the reacting groups and the atoms that hold them, with the vacuum along +z. The minima and saddles are r²SCAN+rVV10's. The slab is periodic in its plane, so two bonded atoms may be printed a cell apart.", "the path's start": "O104 12.41 4.58 15.36; Sn115 9.78 2.75 17.33; Sn116 12.40 4.58 17.36; Sn121 13.01 0.92 17.74; Sn126 10.39 -0.92 17.72; O127 10.37 4.69 17.59; O128 13.00 6.52 17.62; O133 11.81 2.64 17.61; O134 14.43 4.47 17.62; O139 11.71 -0.02 18.92; H145 11.59 0.67 21.36; O146 11.41 4.25 20.92; C147 10.86 4.35 22.01; C148 10.34 5.69 22.50; C149 10.64 3.24 22.92; C150 10.94 1.94 22.65; C151 10.62 0.82 23.58; O152 11.56 1.62 21.52; H153 10.72 5.90 23.50; H154 9.25 5.64 22.57; H155 10.62 6.48 21.81; H156 10.17 3.45 23.86; H157 9.98 0.09 23.08; H158 10.12 1.17 24.48; H159 11.54 0.29 23.87", "the path's end": "O104 12.43 4.60 15.39; Sn115 9.79 2.75 17.44; Sn116 12.41 4.57 17.46; Sn121 13.07 0.97 17.57; Sn126 10.33 -0.96 17.60; O127 10.37 4.71 17.42; O128 13.03 6.56 17.55; O133 11.84 2.59 17.35; O134 14.48 4.48 17.53; O139 11.68 0.05 18.90; H145 11.26 0.68 19.51; O146 12.34 4.45 19.51; C147 11.65 5.02 20.43; C148 12.31 6.14 21.15; C149 10.38 4.59 20.85; C150 9.64 3.49 20.42; C151 8.34 3.16 21.07; O152 10.03 2.66 19.50; H153 13.19 5.75 21.67; H154 11.65 6.63 21.87; H155 12.66 6.88 20.43; H156 9.93 5.17 21.64; H157 7.55 3.16 20.32; H158 8.07 3.87 21.86; H159 8.40 2.15 21.49"}, "notes_on_the_results": {"doubts": ["At the path's start the molecule's own hydrogen bond is already open. The barrier to that opening wasn't calculated, so this doesn't show that the gas reacts with none.", "In the path's start the gap has closed, or nearly, so electrons have probably moved in a way that this functional and cell describe poorly."]}, "run_times": ["search for a molecule's low forms with the learned potential OrbMol-v2 (15 atoms): 105 s on 8 vCPUs (AMD EPYC).", "search for the step's paths with the learned potential PET-MAD and D3(BJ) (159 atoms): 4,359 s on 16 vCPUs (Intel Xeon).", "r²SCAN+rVV10 relaxation, with the learned potential PET-MAD choosing the steps, 7 runs (144 to 159 atoms): 53 to 254 s each on 16 vCPUs (AMD EPYC, Intel Xeon).", "r²SCAN+rVV10 single point, with a search for lower electronic states, 9 runs (144 to 159 atoms): 75 to 224 s each on 16 vCPUs (AMD EPYC, Intel Xeon).", "r²SCAN+rVV10 relaxation of a molecule in the DFT code, with the learned potential PET-MAD choosing the steps (15 atoms): 26 s on 8 vCPUs (AMD EPYC).", "r²SCAN+rVV10 single point of a molecule in the DFT code, with a search for lower electronic states, 2 runs (15 atoms): 35 to 48 s each on 8 vCPUs (AMD EPYC).", "r²SCAN+rVV10 search for saddles and their ends in the DFT code, with the learned potential PET-MAD choosing the steps (159 atoms): 354 s on 16 vCPUs (AMD EPYC).", "rev-vdW-DF2 single point of a molecule in the DFT code, with a search for lower electronic states, 2 runs (15 atoms): 24 to 30 s each on 8 vCPUs (AMD EPYC).", "RPBE single point of a molecule in the DFT code, with a search for lower electronic states, 2 runs (15 atoms): 13 to 18 s each on 8 vCPUs (AMD EPYC).", "HSE06-D3(BJ) single point of a molecule in the DFT code, with a search for lower electronic states (15 atoms): 35 s on 8 vCPUs (AMD EPYC).", "ωB97M-V single point of a molecule in the DFT code, with a search for lower electronic states (15 atoms): 82 s on 8 vCPUs (AMD EPYC).", "rev-vdW-DF2 single point, with a search for lower electronic states, 3 runs (144 to 159 atoms): 55 to 333 s each on 16 vCPUs (AMD EPYC, Intel Xeon).", "RPBE single point, with a search for lower electronic states, 3 runs (144 to 159 atoms): 53 to 126 s each on 16 vCPUs (AMD EPYC, Intel Xeon).", "HSE06-D3(BJ) single point, with a search for lower electronic states, 2 runs (144 to 159 atoms): 645 to 1,184 s each on 16 vCPUs (AMD EPYC 9755, Intel Xeon Platinum 8488C).", "ωB97M-V single point, with a search for lower electronic states, 2 runs (144 to 159 atoms): 1,552 to 3,530 s each on 16 vCPUs (AMD EPYC 9755, Intel Xeon Platinum 8488C).", "rev-vdW-DF2 single points on 2 structures in the DFT code, with a search for lower electronic states (159 atoms): 487 s on 16 vCPUs (Intel Xeon).", "RPBE single points on 2 structures in the DFT code, with a search for lower electronic states (159 atoms): 91 s on 16 vCPUs (AMD EPYC).", "HSE06-D3(BJ) single points on 2 structures in the DFT code, with a search for lower electronic states (159 atoms): 859 s on 16 vCPUs (AMD EPYC).", "ωB97M-V single points on 2 structures in the DFT code, with a search for lower electronic states (159 atoms): 6,180 s on 16 vCPUs (Intel Xeon).", "r²SCAN+rVV10 force constants by finite differences in the DFT code, 3 runs (144 to 159 atoms): 765 to 1,329 s each on 16 vCPUs (AMD EPYC, Intel Xeon).", "r²SCAN+rVV10 force constants by finite differences in the DFT code (15 atoms): 125 s on 8 vCPUs (AMD EPYC).", "search for low forms with the learned potential PET-MAD and D3(BJ), 4 runs (147 to 159 atoms): 1,860 to 3,445 s each on 16 vCPUs (AMD EPYC, Intel Xeon).", "search for low forms with the learned potential PET-MAD and D3(BJ) (144 atoms): 1,638 s on 32 vCPUs (Intel Xeon).", "HSE06-D3(BJ) single point, with a search for lower electronic states (144 atoms): 14 s on one H200.", "ωB97M-V single point, with a search for lower electronic states (144 atoms): 31 s on one H200.", "r²SCAN+rVV10 relaxation of a molecule in the DFT code, with the learned potential OrbMol-v2 choosing the steps (15 atoms): 28 s on 16 vCPUs (AMD EPYC).", "HSE06-D3(BJ) single point of a molecule in the DFT code, with a search for lower electronic states (15 atoms): 13 s on one H200.", "ωB97M-V single point of a molecule in the DFT code, with a search for lower electronic states (15 atoms): 21 s on one H200."]}